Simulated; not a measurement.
{"formula": "Ni9AlB8", "space_group": "Cmcm", "property": "plasma frequency and Fermi velocity", "method": {"name": "r²SCAN", "program": "The DFT code and BoltzTraP2 26.3.1", "known_error": "In our tests on 28 metals, its plasma frequencies missed the measured ones by 13% in the median and were mostly too high, most of all in the magnets Fe and FeSn, at 1.7 and 2.6 times the measured."}, "notes": ["BoltzTraP2 interpolated the bands from 785 irreducible k-points. The sums over the Fermi surface are at 300 K, without spin–orbit coupling. The plasma frequency is Drude's, unscreened. All electrons are taken to have one mean free path λ, which isn't calculated. Correlations that make electrons heavier are left out."], "structure": {"cell": {"a": 7.082, "b": 8.021, "c": 10.686}, "sites": [["Ni", "4a", 0, 0, 0], ["Ni", "8f", 0, 0.2902, 0.0802], ["Ni", "8g", 0.2222, 0.8284, 0.25], ["Ni", "16h", 0.1916, 0.4302, 0.6148], ["Al", "4c", 0, 0.0887, 0.25], ["B", "4c", 0, 0.4309, 0.25], ["B", "4c", 0, 0.647, 0.25], ["B", "8f", 0, 0.2192, 0.6199], ["B", "16h", 0.2123, 0.1701, 0.5514]], "relaxed_in": "r²SCAN", "starting_structure": "a calculated one from the Materials Project"}, "values": {"plasma_frequency_eV": 1.98, "rms_fermi_velocity_1e5_m_per_s": 1.58, "resistivity_times_mean_free_path_1e-16_ohm_m2": 21.5, "lowest_plasma_frequency_eV": 1.85, "highest_plasma_frequency_eV": 2.05, "resistivity_times_mean_free_path_along_best_axis_1e-16_ohm_m2": 20.3, "resistivity_times_mean_free_path_along_worst_axis_1e-16_ohm_m2": 23.7}, "ground_state": {"method": "r²SCAN", "program": "dft", "energy_above_hull_meV_per_atom": 21, "magnetic_order": "none"}, "notes_on_the_results": {"notes": ["The plasma frequency is 2.05 eV along b, 2.03 along c and 1.85 along a, with a root mean square of 1.98. On their own k-mesh, these sums have 0.50 states per eV and atom at the Fermi level.", "The resistivity times λ is 20.3 × 10⁻¹⁶ Ω m² along b, 20.8 along c and 23.7 along a, with a harmonic mean of 21.5."]}, "run_times": {"this_property": ["r²SCAN single point with band energies, 8 runs (36 atoms, 144 k-points): from 28 s (bands at 60 k-points) to 1.7 min (bands at 393 k-points) on 16 vCPUs (AMD EPYC), summing to 8.3 min.", "BoltzTraP2, band interpolation and Boltzmann transport, 4 runs (36 atoms, 10 bands): from 3 s (60 irreducible k-points) to 6 s (785 irreducible k-points) on 4 vCPUs (AMD EPYC), summing to 16 s.", "Together these used 2.2 vCPU-hours."]}}